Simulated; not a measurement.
{"property": "binding of a point defect to a dislocation", "host": "AlAs", "host_structure": "zinc-blende", "dislocation": "perfect 60° dislocation", "burgers_vector": "1/2⟨110⟩, 4.02 Å long", "line": "⟨110⟩", "glide_plane": "{111}", "core": "Al core", "form": "glide set, with a 5/7 ring and a single period (rings as seen along the line)", "defect": "Cr in place of Al", "series": ["Substitutes for Al, and its vacancy, at the perfect 60° dislocation (Al core) in AlAs, by defect", "Cr in place of Al at the dislocations of AlAs, by dislocation"], "definition": "The defect's energy in the perfect crystal less that at its best place found at the core, each over the same cell without it, so that a positive value means attraction. The defect is defined by the atoms added and removed, and may take any shape. The main value has the Fermi level at the middle of each method's own gap, and on each side the charge that HSE06 makes stable there, among those found. The cores' own bands keep their filling.", "cell": "A periodic cell of 576 atoms, 16.1 Å long along the line, has two straight dislocations of opposite sign. Each lies 20 Å from the nearest other, and the cell was strained to cancel its mean stress, except along the line. They were begun undissociated, and the cell is too small for widely split partials. The two cores are chemically unlike, and can carry opposite charges, which shifts each one's electrostatic potential. One dislocation takes the defect.", "method": "Plane-wave PAW DFT in our DFT code, at 0 K, with no vibrations or spin–orbit coupling. Every run has a cutoff of 330 eV (the middle of its fade, and below the program's default for many elements), with our DFT code's larger frozen core for As, and Gaussian smearing of 0.01 eV. r²SCAN relaxed the structures, at its own lattice. The values in HSE06 and a dielectric-dependent r²SCAN hybrid (12.1% exact exchange, which is 1/ε∞ in r²SCAN) are single points on those. Each supercell's energy follows our DFT code's search for lower electronic states, magnetic ones included. The reference is a perfect supercell of 576 atoms with the same length along the line. Forces are under 0.02 eV/Å, at the k-point (¼, ¼, ¼). Charged cells have Kumagai and Oba's correction, with r²SCAN's static permittivity (a mean of 10.3), and the two cells are aligned by the potential at the atoms farthest from the cores. A charge counts only where our own test finds its carriers bound to the defect, and not spread through the cell or along a core. A carrier that only a hybrid's own relaxation would trap is missed.", "search": "At the core the learned potential PET-OMat made 56 relaxations, from unlike sites and from random leaps. At each charge of the main search another learned potential relaxed 36 starts. DFT relaxed 17 structures: the lowest of those and some sites picked for their strain or bonding, and at other charges its own lowest and some with a bond opened. The perfect crystal was searched likewise, with 4 in DFT. At the charge 0 at the core, HSE06 was also run on a structure of higher spin (3 As + 3 Al at 2.58–2.82 Å, 0.8 Å from the core's middle), which in r²SCAN has 5 μB and lies 0.03 eV above the best. Each hybrid that ran at that charge takes the lower of the two, which in HSE06 and the dielectric-dependent r²SCAN hybrid is that structure.", "known_errors": "This kind of calculation missed its small check against measurements. In Si, r²SCAN binds neutral O 44% and neutral B 90% more strongly than measured, and neutral Au 53% more weakly, though measurements average over sites. A weaker check of sites, mostly against images of nitride alloys, passed with 9 of 10: in eight cases in GaN, AlN and diamond (four from one experiment) r²SCAN puts the solute on the observed side of the core, as its size alone would, and in GaN it picks the dislocation that gathers more Al, but not the one that gathers more Mg. Binding energies in other hosts, and the charge levels, are unchecked. In 15 repeats, a cell with 1.8 times the atoms changed r²SCAN's binding by 0.025 eV (3%) on average, and by up to 0.08 eV (20%) for a charged dopant in GaAs. In 5, a longer line changed it by 0.016 eV (1%) on average. In 29 random cases, two searches from different seeds, one twice as wide and neither with exchanges of atoms, gave main values within 0.05 eV in 25. For a vacancy and an interstitial in SiC they differed by 0.6 and 0.7 eV (19 and 66%). In 6 cases the energy at some charge differed by over 0.1 eV, so the other charges and the levels are less sure. On 67 bindings in 14 semiconductors, r²SCAN in VASP differed by 0.024 eV (2%) on average, and at most by 0.18 eV (43%), for Cu in InP. That leaves out five in which VASP ended in another spin state, and those in which it gave no value. In 58 tests of r²SCAN, PBEsol and RPBE on small cells, these settings gave forces within 0.5% of those at 600 eV with the default cores.", "doubts": ["Some of these results are doubtful; see the notes after them."], "charge": {"at_the_core": 0, "in_the_perfect_crystal": -1}, "binding_energy_eV": {"r²SCAN": 1.21, "HSE06": 1.24, "dielectric-dependent r²SCAN hybrid": 1.2}, "agreement": "All find attraction. They span 0.04 eV, or 3% of their mean size.", "by_charge": {"+1": {"r²SCAN at the core": "3 As + 3 Al at 2.51–2.94 Å, 4.0 μB", "r²SCAN in the perfect crystal": "4 As at 2.43 Å, 2.0 μB", "binding_eV": {"r²SCAN": 1.2, "HSE06": 1.68}}, "0": {"r²SCAN at the core": "3 As + 3 Al at 2.50–2.92 Å, 3.0 μB", "r²SCAN in the perfect crystal": "4 As at 2.46–2.47 Å, 3.0 μB", "binding_eV": {"r²SCAN": 1.07, "HSE06": 1.29}}, "−1": {"r²SCAN at the core": "3 As + 3 Al at 2.57–2.84 Å, 4.0 μB", "r²SCAN in the perfect crystal": "4 As at 2.50 Å, 4.0 μB", "binding_eV": {"r²SCAN": 1.14, "HSE06": 1.05}}, "−2": {"r²SCAN at the core": "3 As + 3 Al at 2.55–2.88 Å, 5.0 μB, but not stable while the clean core is neutral, so the core itself may hold these carriers", "r²SCAN in the perfect crystal": "4 As at 2.51 Å, 5.0 μB"}}, "charge_levels": {"about": "Transitions between the charges that count, in eV above the perfect crystal's valence edge, so with no shallow, hydrogen-like ones. HSE06 has only the charges that r²SCAN makes stable, or nearly so, in or near its gap, at the core or in the crystal. The core's are given only within the window in which the clean core stays neutral, as judged by the clean array's bands and by opening or forming a bond to trap two carriers, with like trials of one.", "r²SCAN": {"crystal's_gap": 1.81, "in_the_perfect_crystal": {"+1/0": 0.41, "0/−1": 1.05}, "window": [0.4, 1.21], "at_the_core": {"+1/0": 0.55, "0/−1": 0.98}, "binding_eV_with_the_Fermi_level_at_the_window's_ends": [1.2, 1.14]}, "HSE06": {"crystal's_gap": 2.09, "in_the_perfect_crystal": {"+1/0": 0.33, "0/−1": 0.99}, "window": [0.43, 1.48], "at_the_core": {"+1/0": 0.72, "0/−1": 1.23}, "binding_eV_with_the_Fermi_level_at_the_window's_ends": [1.58, 1.05]}}, "by_place": {"about": "r²SCAN's binding at each unlike place that it relaxed, with the charge 0 there and in the perfect crystal.", "columns": ["x from the core's middle (Å)", "y", "the clean site's volume (% over the crystal's)", "nearest atoms", "binding (eV)"], "rows": [[0.4, 0.6, 18.6, "3 As + 3 Al at 2.50–2.92 Å", 1.07], [0.5, 0.6, 18.6, "3 As + 3 Al at 2.58–2.82 Å, with 5 μB, for 3 in the crystal", 1.04], [0.3, 0.7, 18.6, "3 As + 4 Al at 2.55–3.00 Å, with 5 μB, for 3 in the crystal", 0.81], [-0.4, 0.7, 18.6, "3 As + 3 Al at 2.53–2.97 Å, with 5 μB, for 3 in the crystal", 0.71], [-1.5, 3.9, -6.5, "4 As at 2.43–2.58 Å", 0.5], [2.4, 0.7, 0.7, "3 As + 1 Al at 2.42–2.60 Å", 0.45], [-9.4, -9.3, 0.1, "4 As at 2.46–2.48 Å", 0.07, "between the dislocations"]]}, "structures_in_r²SCAN": {"about": "Of the main states. Atoms are given in Å from the guest, with z along the line, and at the core y normal to {111}. The crystal's nearest neighbours are 2.46 Å apart. A Löwdin charge depends on its basis, and suits only a comparison of the two places.", "clean_core": {"period_ang": 4.02, "in_8.03_ang_of_line": {"rings_of_3_4_5_or_7_atoms": {"5": 2, "7": 6}, "atoms_without_their_four_usual_neighbours": {"Al bonded to 1 Al and 2 As": 2, "Al bonded to 1 Al and 3 As": 2}}, "shortest_and_longest_bonds_ang": {"Al–As": [2.38, 2.64], "Al–Al": [2.53, 2.53]}, "least_and_greatest_bond_angle_deg": [92, 141]}, "at_the_core": {"ang_from_the_core's_middle": 0.7, "side": "the extra half-plane's (compressed)", "clean_site's_Voronoi_volume_percent_over_the_crystal's": 18.6, "clean_site's_neighbours": {"Al": 1, "As": 2}, "electron's_potential_energy_at_the_clean_site_over_the_far_atoms'_eV": -0.04, "nearest_atoms": "3 As + 3 Al at 2.50–2.92 Å", "ang_off_its_site": 1.28, "host_atoms_that_moved_over_0.3_bonds": 0, "Lowdin_charge_e": 0.8, "moment_added_to_the_cell_muB": 3.0, "guest's_Hirshfeld_moment_muB": 3.36, "atoms": ["Cr 0.00 0.00 0.00", "As -2.23 -0.76 0.82", "As -0.79 2.37 0.14", "Al 1.69 0.24 1.97", "As 2.64 -0.87 -0.13", "Al -0.58 0.47 -2.75", "Al 1.93 0.21 -2.18", "Al 1.40 3.38 0.05", "Al -3.64 -0.06 -1.17", "Al -1.78 -3.21 1.18", "Al 2.08 -3.31 -0.45", "As -0.42 -3.97 -0.76", "As 2.50 2.56 -1.99", "As 2.44 2.56 2.06", "As -2.49 -0.90 -3.19", "Al -1.93 3.37 -1.77", "Al -1.92 3.24 2.17"]}, "in_the_perfect_crystal": {"nearest_atoms": "4 As at 2.50 Å", "ang_off_its_site": 0.0, "host_atoms_that_moved_over_0.3_bonds": 0, "Lowdin_charge_e": 0.88, "moment_added_to_the_cell_muB": 4.0, "guest's_Hirshfeld_moment_muB": 3.62, "charge_correction_eV": 0.07, "atoms": ["Cr 0.00 0.00 0.00", "As 1.24 -0.79 -2.02", "As -0.03 2.50 -0.07", "As 1.17 -0.90 2.01", "As -2.37 -0.80 0.06", "Al -1.16 3.26 1.95", "Al 0.01 -0.04 3.98", "Al 1.18 -3.23 -1.99", "Al -2.32 -3.23 0.03", "Al 0.04 0.00 -3.98", "Al -3.47 0.00 -1.96", "Al 2.28 3.27 -0.03", "Al 3.45 -0.04 2.00", "Al -3.52 -0.01 2.02", "Al 1.18 -3.31 2.04", "Al -1.17 3.32 -2.03", "Al 3.52 -0.01 -2.04"]}}, "notes_on_the_results": {"doubts": ["The main value in HSE06 and the dielectric-dependent r²SCAN hybrid is for another structure at the core, which was relaxed with 5 μB, while r²SCAN's has 3."]}, "run_times": ["r²SCAN relaxation of the host alone in the dipole's cell, with a search for lower electronic states, in our DFT code (576 atoms): 31 s on one H100.", "a search of a defect's sites and shapes, with the learned potential PET-OMat, 2 runs (576 atoms): 132 to 286 s each on 16 vCPUs (AMD EPYC 9755).", "r²SCAN relaxation of the defect in the dipole's cell, with a search for lower electronic states, in our DFT code, 17 runs (576 atoms): 55 to 104 s each on one H100.", "relaxations with a learned potential, and not DFT, 8 runs (576 atoms): 2 to 8 s each on one shared H100.", "r²SCAN relaxation of the host after the guest has left, in the dipole's cell, with a search for lower electronic states, in our DFT code, 12 runs (576 atoms): 30 to 41 s each on one H100.", "HSE06 single point of the defect in the dipole's cell, with a search for lower electronic states, in our DFT code, 5 runs (576 atoms): 96 to 211 s each on one H100.", "HSE06 single point of the host alone in the dipole's cell, with a search for lower electronic states, in our DFT code (576 atoms): 49 s on one H100.", "r²SCAN relaxation of carriers that the clean core traps, in the dipole's cell, with a search for lower electronic states, in our DFT code, 6 runs (576 atoms): 59 to 169 s each on one H100.", "HSE06 single point of carriers that the clean core traps, in the dipole's cell, with a search for lower electronic states, in our DFT code, 3 runs (576 atoms): 52 to 53 s each on one H100.", "dielectric-dependent r²SCAN hybrid single point of the defect in the dipole's cell, with a search for lower electronic states, in our DFT code, 2 runs (576 atoms): 162 to 197 s each on one H100.", "dielectric-dependent r²SCAN hybrid single point of the host alone in the dipole's cell, with a search for lower electronic states, in our DFT code (576 atoms): 70 s on one H100.", "r²SCAN relaxation of the host alone in the perfect supercell, with a search for lower electronic states, in our DFT code (576 atoms): 24 s on one H100.", "r²SCAN relaxation of the defect in the perfect supercell, with a search for lower electronic states, in our DFT code, 4 runs (576 atoms): 58 to 96 s each on one H100.", "HSE06 single point of the defect in the perfect supercell, with a search for lower electronic states, in our DFT code, 4 runs (576 atoms): 64 to 224 s each on one H100.", "HSE06 single point of the host alone in the perfect supercell, with a search for lower electronic states, in our DFT code (576 atoms): 50 s on one H100.", "dielectric-dependent r²SCAN hybrid single point of the defect in the perfect supercell, with a search for lower electronic states, in our DFT code (576 atoms): 251 s on one H100.", "dielectric-dependent r²SCAN hybrid single point of the host alone in the perfect supercell, with a search for lower electronic states, in our DFT code (576 atoms): 72 s on one H100."]}